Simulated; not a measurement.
{"formula": "Ti5AlPb2", "space_group": "I4/mcm", "property": "electric field gradients and quadrupole couplings", "method": {"name": "r²SCAN", "program": "dft", "known_error": "In our tests on 74 crystals, none a known magnet or with a U, 83 quadrupole couplings lay typically 10% from the measured ones, but small ones can be far off, and in four salts with nearly degenerate d orbitals Fe's Mössbauer splittings were mostly 1.6 to 3 times too large."}, "notes": ["The gradients are for atoms at rest. Vzz is the tensor's principal value of largest size. A coupling is the size of eQVzz/h, for the isotope's tabulated quadrupole moment Q (Stone, IAEA, INDC(NDS)-0833, 2021). A site's number counts its element's sites in the structure's order.", "Spin–orbit coupling is left out, which can move the gradients at and beside Pb. In our tests it moved some heavy elements' by next to nothing, and Bi's in Bi₂Se₃ by over half.", "We haven't compared a gradient at Pb with measurement, so the known error doesn't cover it.", "The gradients are those of the magnetic state, whose order, uneven filling of the orbitals or slight distortion can give a site a gradient or an asymmetry that the structure's symmetry forbids. Where it makes a site's atoms differ, the largest is given. An NQR line leaves out the hyperfine field of that order, which would split it.", "The remaining notes are on the crystal's structure and ground state.", "r²SCAN can give a metal moments that are too large, or that the real one lacks, and can choose the wrong order."], "caution": "Some of these results are doubtful; see the notes after them.", "values": {"sites": {"Ti1": {"Vzz_1e21_V_per_m2": -0.92, "asymmetry": 0.0, "isotope": "49Ti", "quadrupole_coupling_size_MHz": 5.49, "highest_NQR_line_MHz": 1.18}, "Ti2": {"Vzz_1e21_V_per_m2": -1.17, "asymmetry": 0.93, "isotope": "49Ti", "quadrupole_coupling_size_MHz": 6.96, "highest_NQR_line_MHz": 1.35}, "Al": {"Vzz_1e21_V_per_m2": 0.7, "asymmetry": 0.0, "Vzz_axis": "along c (towards a neighbouring Al)", "isotope": "27Al", "quadrupole_coupling_size_MHz": 2.48, "highest_NQR_line_MHz": 0.745}, "Pb": {"Vzz_1e21_V_per_m2": 20.7, "asymmetry": 0.79}}}, "structure": {"cell": {"a": 10.751, "c": 5.168}, "sites": [["Ti", "4b", 0, 0.5, 0.25], ["Ti", "16k", 0.0731, 0.2143, 0], ["Al", "4a", 0, 0, 0.25], ["Pb", "8h", 0.165, 0.665, 0]], "relaxed_in": "r²SCAN", "starting_structure": "a calculated one from the Materials Cloud three-dimensional crystals database, as copied in the data set Massive Atomic Diversity"}, "ground_state": {"method": "r²SCAN", "program": "dft", "energy_above_hull_meV_per_atom": 0, "magnetic_order": "antiferromagnetic", "kind_of_order_is_decided_in_this_method": false}, "notes_on_the_results": {"notes": ["By Löwdin's projections, Al's p orbital along the axis of Vzz holds 0.79 electrons, and the two across it 0.97 each on average. These counts move charge from anions to cations, so they compare only between sites with like neighbours, and to about 0.03 electron. In our tests an imbalance of under 0.2 electron followed the gradient poorly.", "At Ti1, Ti2 and Pb, a coarser mesh of k-points may change the gradient by up to a quarter, or by 0.04 × 10²¹ V/m² where it is small.", "Where the asymmetry is near 1, Vzz's sign and axis say little.", "The remaining notes are on the crystal's structure and ground state.", "The magnetic order is undecided, since the lowest states are too close to rank with confidence."]}, "run_times": {"this_property": ["r²SCAN single point with electric field gradients, 2 runs (32 atoms, spin-polarised): 56 s (90 k-points) and 66 s (160 k-points) on 16 vCPUs (AMD EPYC).", "r²SCAN single point (32 atoms, 160 k-points, spin-polarised): 92 s on 16 vCPUs (AMD EPYC).", "Together these used 57 vCPU-minutes."]}}